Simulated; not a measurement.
{"formula": "Fe2RuGaC", "space_group": "P4/mmm", "property": "magnetocrystalline anisotropy and orbital moments", "method": {"name": "r²SCAN with spin–orbit coupling, in the projected form, by second variation, summed by tetrahedra, without the spins' canting", "program": "dft", "known_error": "On 20 ferromagnetic metals in our tests, given their measured structures and orders, it had the measured easy direction for 16 and the anisotropy constant within a factor of two for 10, but another order can reverse its sign. r²SCAN has no unique form for spins that can tilt. On 60 random magnets with small cells, in the DFT code but with smearing, older PAW data and coarser k-meshes, the spin–orbit part in its multicollinear form, which we trust less, differed from the projected form's by a median of 21%, and had the other sign for 6."}, "notes": ["In the calculated order, spins are opposed in half of the Fe–Fe pairs at 2.70 Å and in all at 3.82 Å. The real crystal's pattern can be another.", "The anisotropy is for 0 K, and includes the dipolar energy. We haven't tested the orbital moments against measurements.", "The remaining notes are on the crystal's structure and ground state.", "r²SCAN puts the magnetic metals Cr, Fe and Co too low in energy beside many of their compounds, so one that has been made can seem unstable, most of all where that element is among its competing phases.", "r²SCAN can give a metal moments that are too large, or that the real one lacks, and can choose the wrong order."], "caution": "The crystal's structure or ground state is in some doubt; see the notes after the results.", "values": {"anisotropy_constant_MJ_per_m3": 2.56, "anisotropy_energy_meV_per_magnetic_atom": 0.47, "easy_axis": "c", "hard_axis": "[1 −1 0]", "direction_is_clear_of_the_k_point_error": true, "orbital_moments_μB": {"spins along c": {"Fe": 0.05}, "spins along [110]": {"Fe": 0.054}}}, "structure": {"cell": {"a": 3.816, "c": 4.041}, "sites": [["Fe", "2e", 0, 0.5, 0.5], ["Ru", "1a", 0, 0, 0], ["Ga", "1c", 0.5, 0.5, 0], ["C", "1b", 0, 0, 0.5]], "relaxed_in": "r²SCAN", "starting_structure": "a calculated one from the Alexandria database"}, "ground_state": {"method": "r²SCAN", "program": "dft", "energy_above_hull_meV_per_atom": 193, "magnetic_order": "antiferromagnetic"}, "notes_on_the_results": {"notes": ["Spin–orbit coupling is added to the collinear state by second variation. In r²SCAN the spin moments within atomic spheres are Fe ±2.28 μB.", "The easiest direction is c. Spins along [110] cost 0.47 meV per magnetic atom more, and along [1 −1 0], the hardest, 0.70. The barrier between the first two is K = 2.56 MJ/m³, to within about 0.08 from the k-points and how they are summed. The order has less symmetry than the crystal, and these directions are for one of its domains.", "In meV per magnetic atom, the energy along [110] less that along c is made of +0.382 from spin–orbit coupling in second variation with smearing, +0.028 from removing the smearing and +0.061 from the dipolar fields between the atoms (without a sample's shape). Half the change in each element's spin–orbit energy is Fe +0.100, Ru +0.231, Ga +0.061, C +0.001. That splits what two elements cause together equally between them, and would add up to the first part if second order were exact.", "Orbital moments are means over a site's atoms, projected on orthogonalised (Löwdin) atomic orbitals, in second variation, and positive where parallel to the atom's spin.", "The dipolar part is summed over the spin density of the run without spin–orbit coupling. It leaves out each atom's field on itself, taking an atom to be all the points that lie nearest to it.", "In its projected form, r²SCAN sees the spin density only along the direction that is being tested, so a tilt of the spins away from that direction has no exchange field. Symmetry lets the spins cant when they lie along some of these directions. The projected form leaves out the energy of that canting, which can exceed the whole anisotropy, and reverse its sign.", "The finest k-mesh has 3,528 points. The directions' energies are summed on it by tetrahedra, which have no smearing but converge more slowly with the k-mesh. The density, the spin and orbital moments and the elements' shares have a Gaussian smearing of 0.1 eV. The PAW data and the cutoff, of 561 eV, are the defaults of the DFT code.", "The remaining notes are on the crystal's structure and ground state.", "In its magnetic order, a distortion strains the crystal by up to 2.3%, which is averaged out in the structure that is given."]}, "run_times": {"this_property": ["r²SCAN single point (10 atoms, 441 k-points, spin-polarised): 20 s on 4 vCPUs (Intel Xeon).", "NumPy and SciPy, dipolar sum over the spin density: 3 s on 4 vCPUs (Intel Xeon).", "r²SCAN single point with force-theorem magnetic anisotropy, continued from the converged state (10 atoms, 441 k-points, 3,528-point k-mesh for the non-self-consistent bands, spin-polarised): 4.3 min on 4 vCPUs (Intel Xeon).", "Together these used 19 vCPU-minutes."]}}